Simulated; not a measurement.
{"series": "Hf in conducting nitrides, on a metal's site", "what_changes": "the host", "about": "These values are gathered from the members' own records, and the series may have further members that aren't given here. A pair of members is compared in the methods that have both. The methods disagree on it if two put it in opposite orders, each by more than any stated margin, and it's otherwise too close to tell if one is within that margin. Signs are counted likewise. A percentage is null where the mean size is within the margin. Agreement between methods doesn't show that they're right.", "quantities": [{"quantity": "the solution energy from the guest's element, with the replaced atom going to its own pure element, in eV", "methods_and_checks": ["Calculated in the DFT code at 0 K, at r²SCAN's structures, which began from a learned potential's search. The other methods are single points. These solution energies haven't been checked against measurements."], "members": [{"member": "TiN (Ti site)", "r²SCAN": 0.39, "PBEsol": 0.42, "RPBE": 0.35, "optB86b-vdW": 0.39}, {"member": "Ti₂AlN (Al site)", "r²SCAN": 1.15, "PBEsol": 1.22, "RPBE": 1.2, "optB86b-vdW": 1.22}, {"member": "Ti₂AlN (Ti site)", "r²SCAN": 0.49, "PBEsol": 0.49, "RPBE": 0.46, "optB86b-vdW": 0.47}, {"member": "Ti₂N (Ti site)", "r²SCAN": 0.48, "PBEsol": 0.49, "RPBE": 0.46, "optB86b-vdW": 0.47}, {"member": "ordered Ti₂CN (Ti site)", "r²SCAN": 0.29, "PBEsol": 0.34, "RPBE": 0.27, "optB86b-vdW": 0.32}, {"member": "V₂N (V site)", "r²SCAN": 0.37, "PBEsol": 0.41, "RPBE": 0.38, "optB86b-vdW": 0.35}, {"member": "hexagonal VN (V site)", "r²SCAN": 0.97, "PBEsol": 1.08, "RPBE": 0.93}, {"member": "ZrN (Zr site)", "r²SCAN": 0.08, "PBEsol": 0.09, "RPBE": 0.12, "optB86b-vdW": 0.1}, {"member": "Nb₂N (Nb site)", "r²SCAN": -0.64, "PBEsol": -0.57, "RPBE": -0.52, "optB86b-vdW": -0.58}, {"member": "Nb₄N₃ (Nb site)", "r²SCAN": -1.14, "PBEsol": -1.02, "RPBE": -0.99, "optB86b-vdW": -1.05}, {"member": "hexagonal NbN (Nb site)", "r²SCAN": -0.35, "PBEsol": -0.37, "RPBE": -0.29, "optB86b-vdW": -0.39}, {"member": "orthorhombic MoN (Mo site)", "note": "Its own record lists a doubt.", "r²SCAN": -1.94, "PBEsol": -2.02, "RPBE": -1.88, "optB86b-vdW": -2.03}, {"member": "tetragonal Mo₂N (Mo site)", "note": "Its own record lists a doubt.", "r²SCAN": -2.17, "PBEsol": -1.91, "RPBE": -1.91, "optB86b-vdW": -1.99}, {"member": "Ta₂N (Ta site)", "r²SCAN": -0.69, "PBEsol": -0.63, "RPBE": -0.59, "optB86b-vdW": -0.65}, {"member": "Ta₄N₅ (Ta site)", "r²SCAN": -1.47, "PBEsol": -1.2, "RPBE": -1.25, "optB86b-vdW": -1.28}, {"member": "Ta₅N₆ (Ta site)", "note": "Its own record lists a doubt.", "r²SCAN": -1.97, "PBEsol": -1.71, "RPBE": -1.74, "optB86b-vdW": -1.78}, {"member": "ordered Ta₄N₃ (Ta site)", "note": "Its own record lists a doubt.", "r²SCAN": -1.26, "PBEsol": -1.16, "RPBE": -1.13, "optB86b-vdW": -1.19}, {"member": "ε-TaN (Ta site)", "note": "Its own record lists a doubt.", "r²SCAN": -1.5, "PBEsol": -1.39, "RPBE": -1.36, "optB86b-vdW": -1.43}, {"member": "θ-TaN (Ta site)", "r²SCAN": -0.35, "PBEsol": -0.31, "RPBE": -0.32, "optB86b-vdW": -0.36}, {"member": "NbO-type WN (W site)", "r²SCAN": -1.11, "PBEsol": -0.9, "RPBE": -0.93, "optB86b-vdW": -0.99}, {"member": "tetragonal W₂N (W site)", "note": "Its own record lists a doubt.", "r²SCAN": -2.31, "PBEsol": -2.2, "RPBE": -2.14, "optB86b-vdW": -2.21}]}, {"quantity": "the migration barrier of the guest and a vacancy as a pair, along the easiest direction, in eV"}, {"quantity": "the activation energy at a fixed concentration of vacancies, in eV"}, {"quantity": "the binding energy of the lowest pair of the guest and a vacancy, positive where they attract, in eV"}]}